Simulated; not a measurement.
{"formula": "Na2O", "space_group": "Fm-3m", "property": "spin–orbit splittings at the band edges", "method": {"name": "r²SCAN with spin–orbit coupling", "program": "dft", "known_error": "In our tests on 11 semiconductors with no atom heavier than tellurium, r²SCAN's split-off energies were typically 5% under the measured ones (in Carrier and Wei, arXiv:cond-mat/0403409), while its gaps are usually too narrow, and its spin splittings have had only one test against measurement (Sakano et al., arXiv:1205.3005)."}, "notes": ["The bands, and so the gap, were made self-consistent with spin–orbit coupling, with no atom moved.", "The crystal has an inversion, which with time reversal keeps every level twofold, so no band's spins are split.", "Coordinates of k are in the reciprocal axes of the conventional cell.", "The remaining notes are on the crystal's structure and ground state.", "The gap in r²SCAN is typically 20 to 30% too narrow, by our tests."], "values": {"r²SCAN_gap_without_the_coupling_eV": 2.62, "r²SCAN_gap_with_the_coupling_eV": 2.62, "valence_top_at": "near k = (0.22, 0.22, 0)", "conduction_bottom_at": "Γ", "valence_spin_splitting_meV": 0, "valence_spin_splitting_coefficient_α_eV_Å": 0, "conduction_spin_splitting_meV": 0, "conduction_spin_splitting_coefficient_α_eV_Å": 0}, "structure": {"cell": {"a": 5.498}, "sites": [["Na", "8c", 0.25, 0.25, 0.25], ["O", "4a", 0, 0, 0]], "relaxed_in": "r²SCAN", "starting_structure": "a measured one from the Crystallography Open Database"}, "ground_state": {"method": "r²SCAN", "program": "dft", "energy_above_hull_meV_per_atom": 0, "magnetic_order": "none"}, "notes_on_the_results": {"notes": ["Without the coupling, neither edge is a threefold level that lies clear of the other bands, so no split-off energy is given."]}, "run_times": {"this_property": ["r²SCAN+SOC single point with band energies (3 atoms, 6×6×6 k-mesh, with a search for the band edges over many further k-points): 5 s on 4 vCPUs (AMD EPYC)."]}}